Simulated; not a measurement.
{"formula": "Mn2Co2Al7", "space_group": "C2/m", "property": "orbital make-up of the electronic states", "method": {"name": "r²SCAN, with Löwdin's projections of the states", "program": "our DFT code", "known_error": "In our tests on 61 crystals, our DFT code and VASP agreed within 0.05 eV on a centre and 1 point on a share nine times in ten, but another choice of orbitals often changes a share by 10 to 60% of itself, and typically moves a centre by 0.1 eV, or by 0.3 for an early metal's d and 0.7 for a metal's p."}, "notes": ["Our DFT code projects the states on free atoms' orbitals, made orthogonal by Löwdin's method, and our own script averages over energy, so counts and shares are approximate.", "A shell's centre is the mean energy of the middle 80% of its filled states, over all its element's atoms, and its marks are the means around their 10% and 90% points. Its count includes its share of the bonds, so a formally empty shell has one too.", "Energies are from the Fermi level, and states are counted down to −12 eV, or −17 for Al 3p. A shell may have gaps between its marks, so its centre is a mean and needn't be a level. Weight in a distant band can pull a mark far out, and the centre too.", "Densities of states are of both spins, and are converged to about 5%, except beside narrow peaks and in dips. Those at the Fermi level are averaged over about 0.1 eV, so beside a steep edge they take in its tail.", "The rest of the states lies in shells that aren't named, such as most elements' outer s, or in no orbital, as between the atoms. Most metals' empty p shells aren't projected on, so their neighbours' counts and shares take in part of that weight.", "The remaining notes are on the crystal's structure and ground state.", "r²SCAN puts the magnetic metals Cr, Fe and Co too low in energy beside many of their compounds, so one that has been made can seem unstable, most of all where that element is among its competing phases.", "r²SCAN can give a metal moments that are too large, or that the real one lacks, and can choose the wrong order."], "caution": "The crystal's structure or ground state is in some doubt; see the notes after the results.", "values": {"filled_shells": {"Mn 3d": {"electrons_per_atom": 5.9, "centre_eV": -2.32, "lower_mark_eV": -4.2, "upper_mark_eV": -0.8}, "Co 3d": {"electrons_per_atom": 8.0, "centre_eV": -1.98, "lower_mark_eV": -3.6, "upper_mark_eV": -0.7}, "Al 3p": {"electrons_per_atom": 2.3, "centre_eV": -4.02, "lower_mark_eV": -8.2, "upper_mark_eV": -1.0}}, "states_at_the_fermi_level_per_eV_per_atom": 0.25, "mean_states_per_eV_per_atom_in_ranges_from_the_fermi_level": {"−1.5 to 0 eV": 0.75, "−0.3 to 0 eV": 0.39, "0 to 0.3 eV": 0.27, "0 to 1.5 eV": 0.43}, "shares_at_the_fermi_level_percent": {"Mn 3d": 32, "Co 3d": 31, "Al 3p": 26, "the rest": 11}, "states_at_the_fermi_level_per_eV_per_atom_of_its_element": {"Mn 3d": 0.44, "Co 3d": 0.43, "Al 3p": 0.1}}, "structure": {"cell": {"a": 6.356, "b": 7.558, "c": 6.446, "beta": 104.35}, "sites": [["Mn", "4i", 0.39, 0, 0.6539], ["Co", "4g", 0, 0.2998, 0], ["Al", "2c", 0, 0, 0.5], ["Al", "4i", 0.1806, 0, 0.94], ["Al", "8j", 0.2121, 0.3004, 0.6938]], "relaxed_in": "r²SCAN", "starting_structure": "a calculated one from the Alexandria database"}, "ground_state": {"method": "r²SCAN", "program": "our DFT code", "energy_above_hull_meV_per_atom": 78, "magnetic_order": "antiferromagnetic"}, "notes_on_the_results": {"notes": ["Within 1.5 eV of the Fermi level the density of states, per eV and atom and averaged over about 0.1 eV, is highest (1.26) at −1.25 eV. Within 1.5 eV of the Fermi level it is lowest (0.24) at +0.05 eV.", "The remaining notes are on the crystal's structure and ground state.", "Against the structure on which the magnetic orders were first compared, the lowest one's relaxation strains the crystal by up to 2.0% and shifts atoms by up to 0.05 Å."]}, "run_times": {"this_property": ["Our DFT code, r²SCAN single point with density of states (22 atoms, 180 k-points, 1,089-point k-mesh for the density of states, spin-polarised): 90 s on 16 vCPUs (AMD EPYC)."]}}